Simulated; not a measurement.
{"formula": "CaLaNi4Sn2", "space_group": "P-6m2", "property": "orbital make-up of the electronic states", "method": {"name": "r²SCAN, with Löwdin's projections of the states", "program": "our DFT code", "known_error": "In our tests on 61 crystals, our DFT code and VASP agreed within 0.05 eV on a centre and 1 point on a share nine times in ten, but another choice of orbitals often changes a share by 10 to 60% of itself, and typically moves a centre by 0.1 eV, or by 0.3 for an early metal's d and 0.7 for a metal's p."}, "notes": ["Our DFT code projects the states on free atoms' orbitals, made orthogonal by Löwdin's method, and our own script averages over energy, so counts and shares are approximate.", "A shell's centre is the mean energy of the middle 80% of its filled states, over all its element's atoms, and its marks are the means around their 10% and 90% points. Its count includes its share of the bonds, so a formally empty shell has one too.", "Energies are from the Fermi level, and states are counted down to −12 eV, or −17 for La 5d, Sn 5s and Sn 5p. A shell may have gaps between its marks, so its centre is a mean and needn't be a level. Weight in a distant band can pull a mark far out, and the centre too.", "Densities of states are of both spins, and are converged to about 5%, except beside narrow peaks and in dips. Those at the Fermi level are averaged over about 0.1 eV, so beside a steep edge they take in its tail.", "The rest of the states lies in shells that aren't named, such as most elements' outer s, or in no orbital, as between the atoms. Most metals' empty p shells aren't projected on, so their neighbours' counts and shares take in part of that weight.", "The empty d shell of Ca is projected on for the shares, and not for the counts.", "The d shells of Ca and La are wide enough to take in part of the neighbours' states, so their weight in the filled states and at the Fermi level can be too high.", "The f shell of La is empty in the free atom, so its count is mixed in from other states, and its weight in the filled states and at the Fermi level depends much on the projection.", "These states are calculated without spin–orbit coupling, which would split Sn 5p."], "structure": {"cell": {"a": 4.353, "c": 9.687}, "sites": [["Ca", "1a", 0, 0, 0], ["La", "1d", "1/3", "2/3", 0.5], ["Ni", "2g", 0, 0, 0.2938], ["Ni", "2h", "1/3", "2/3", 0.2112], ["Sn", "2i", "2/3", "1/3", 0.2414]], "relaxed_in": "r²SCAN", "starting_structure": "a calculated one from the Open Quantum Materials Database"}, "values": {"filled_shells": {"La 5d": {"electrons_per_atom": 2.1, "centre_eV": -2.45, "lower_mark_eV": -6.3, "upper_mark_eV": -0.5}, "La 4f": {"electrons_per_atom": 0.2, "centre_eV": -1.67, "lower_mark_eV": -3.6, "upper_mark_eV": -0.4}, "Ni 3d": {"electrons_per_atom": 9.0, "centre_eV": -1.74, "lower_mark_eV": -3.0, "upper_mark_eV": -0.9}, "Sn 5s": {"electrons_per_atom": 1.4, "centre_eV": -8.26, "lower_mark_eV": -9.2, "upper_mark_eV": -4.8}, "Sn 5p": {"electrons_per_atom": 3.3, "centre_eV": -3.14, "lower_mark_eV": -5.1, "upper_mark_eV": -0.6}}, "states_at_the_fermi_level_per_eV_per_atom": 0.62, "mean_states_per_eV_per_atom_in_ranges_from_the_fermi_level": {"−1.5 to 0 eV": 1.43, "−0.3 to 0 eV": 0.61, "0 to 0.3 eV": 0.66, "0 to 1.5 eV": 0.55}, "shares_at_the_fermi_level_percent": {"Ni 3d": 48, "Sn 5p": 22, "La 5d": 13, "Ca 3d": 5, "La 4f": 1, "Sn 5s": 1, "the rest": 11}, "states_at_the_fermi_level_per_eV_per_atom_of_its_element": {"Ca 3d": 0.24, "La 5d": 0.62, "La 4f": 0.056, "Ni 3d": 0.59, "Sn 5s": 0.022, "Sn 5p": 0.53}}, "ground_state": {"method": "r²SCAN", "program": "our DFT code", "energy_above_hull_meV_per_atom": 62, "magnetic_order": "none"}, "notes_on_the_results": {"notes": ["Within 1.5 eV of the Fermi level the density of states, per eV and atom and averaged over about 0.1 eV, is highest (4.11) at −1.10 eV. It stays above half of that from −1.33 to −0.98 eV. Within 1.5 eV of the Fermi level it is lowest (0.22) at the upper end of that range."]}, "run_times": {"this_property": ["Our DFT code, r²SCAN single point with density of states, 2 runs (8 atoms, 400 k-points, 2,023-point k-mesh for the density of states): 81 s each on 4 vCPUs (AMD EPYC).", "Of these, the runs added for the analysis of the shells (methods run: r²SCAN) used 5.4 vCPU-minutes.", "Of these, the runs added for the analysis of the Fermi level (methods run: r²SCAN) used 5.4 vCPU-minutes.", "A calculation may also rest on runs that weren't added for it."]}}